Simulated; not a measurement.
{"formula": "SrMoO4", "space_group": "P2_1/c", "property": "lattice thermal conductivity", "of": {"temperature_K": 600}, "method": {"name": "the phonons' Boltzmann equation with three-phonon, four-phonon and isotope scattering, and wave-like tunnelling between branches, on forces from r²SCAN", "program": "The DFT code, phono3py 4.13 and FourPhonon 1.3, with our own scripts for the force constants", "known_error": "In our tests near 300 K, some in PBEsol, crystals that were too anharmonic for this method or had imaginary modes came out at 0.3 to 4 times the measured value."}, "notes": ["The crystal is taken as perfectly ordered, and any mixing of its elements on one kind of site, as in a solid solution, would usually lower the conductivity, and greatly if their masses differ widely.", "An element's sites are numbered in the order in which the structure lists them.", "Wavevectors q are in the reciprocal axes of the conventional cell.", "The remaining notes are on the crystal's structure and ground state.", "In a wide-gap oxide of Ti, V, Nb, Ta, Mo or W, the gap in r²SCAN is typically 0 to 15% below the measured edge of absorption, by our tests."], "caution": "Some of these results are doubtful; see the notes after them.", "values": {"conductivity_W_per_m_K": null}, "structure": {"cell": {"a": 7.088, "b": 7.521, "c": 8.726, "beta": 126.66}, "sites": [["Sr", "4e", 0.1727, 0.1522, 0.2731], ["Mo", "4e", 0.3152, 0.6653, 0.1965], ["O", "4e", 0.1239, 0.6498, 0.6116], ["O", "4e", 0.1845, 0.0025, 0.7486], ["O", "4e", 0.3373, 0.6043, 0.0128], ["O", "4e", 0.392, 0.2188, 0.113]], "relaxed_in": "r²SCAN", "starting_structure": "a guess, made by putting other elements into another crystal's structure, and relaxing or resizing it with learned potentials"}, "ground_state": {"method": "r²SCAN", "program": "dft", "energy_above_hull_meV_per_atom": 53, "magnetic_order": "none"}, "notes_on_the_results": {"notes": ["The conductivity isn't settled, since at 600 K the calculated widths of its phonons are on average 16.3% of their frequencies, counting none as over 100%, and we trust this perturbation theory only up to 8%. Without four-phonon scattering, whose calculated rates are unsure once they are so high, the mean width would be 8.3%. The fitted force constants give no imaginary phonon.", "The solution itself came to 0.79 W/(m K), as a mean over directions. That and the figures below may be far off, and count as no values. In our tests, crystals that were too anharmonic mostly came out at 0.4 to 0.9 times their measured conductivities, but CuI at 4 times. The force constants were fitted to the forces in 70 randomly displaced supercells, with Born charges found by perturbation theory with r²SCAN.", "By direction, the solution came to 0.79 W/(m K) along a, 0.78 along b and 0.82 along c.", "The heat capacity is 2.44 MJ/(m³ K). In displacements as large as classical thermal motion's, the cubic forces are 21% of the harmonic ones. The strongest bonds set that figure, which says little of a loosely held atom. Over all the modes, most of which carry little heat, the phonons' widths are on average 16.3% of their frequencies, and would be 8.3% without four-phonon scattering. Four-phonon collisions make 44% of the scattering of those that carry the heat.", "Half of the heat is carried by phonons below 67 cm⁻¹, and nine tenths below 367, in a spectrum that reaches 938 and whose widest gap runs from 409 to 816. Half is carried by free paths of over 0.47 nm, in modes that hold 4.0% of the heat capacity. Half is carried by phonons that are faster than 1.6 km/s, and half by those that live longer than 0.34 ps. These medians follow whichever modes still carry the heat, so more scattering can raise them.", "By frequency, in steps of 100 cm⁻¹ from zero, the shares of the heat are 62, 14, 5, 12, 0, 0, 0, 0 and 5%, with 1% above 900. By branch, counted from the lowest at each wavevector, the first 6 carry 13, 21, 11, 3, 3 and 2%, and the other 66 together 47%.", "These are the 8 modes with the largest shares of the heat on this mesh of 245 wavevectors, each with its number of equivalent wavevectors, its frequency, speed and lifetime, and their joint share: branch 3 at q = (1/7, 0, 0), ×2, 37 cm⁻¹, 4.1 km/s, 1.9 ps, 2.8%; branch 2 at q = (1/7, 0, 0), ×2, 23 cm⁻¹, 3.3 km/s, 2.9 ps, 2.6%; branch 2 at q = (1/7, 0, −1/5), ×2, 24 cm⁻¹, 3.5 km/s, 2.3 ps, 2.4%; branch 2 at q = (1/7, 1/7, −1/5), ×4, 30 cm⁻¹, 3.0 km/s, 1.9 ps, 2.3%; branch 2 at q = (0, 1/7, 0), ×2, 17 cm⁻¹, 2.5 km/s, 5.6 ps, 2.2%; branch 3 at q = (1/7, 0, −1/5), ×2, 33 cm⁻¹, 3.8 km/s, 1.8 ps, 2.1%; branch 1 at q = (0, 1/7, 0), ×2, 11 cm⁻¹, 1.8 km/s, 8.6 ps, 1.7%; branch 2 at q = (1/7, 1/7, 0), ×4, 31 cm⁻¹, 2.9 km/s, 1.4 ps, 1.6%. The modes nearest Γ also stand for the longer waves that the mesh misses, so their shares, and those of the lowest frequencies, depend on the mesh. The four-phonon rates are sampled at random, so the lifetime and share of a mode that is scattered mostly that way can be far off.", "It would be 28% higher without four-phonon scattering, the same with one isotope of each element, and the same by relaxation times, which treat every collision as resisting the flow. Tunnelling between modes gives 73% of it, or 0.58 W/(m K), which is left out of the shares of the heat above. Our own correction for the longest sound waves, which phono3py's mesh samples poorly, gives 3% of the conductivity. In grains of 100 nm, whose walls scatter every phonon, it is 0.79 W/(m K), or 100% as much. That includes 0.58 W/(m K) of tunnelling, which was calculated again with the walls' scattering added to the modes' widths. Of the heat in those grains, tunnelling aside, half is carried below 70 cm⁻¹ and nine tenths below 369, and the lowest three branches carry 44%. With tunnelling, the conductivity within such a grain is 0.79 W/(m K) along a, 0.77 along b and 0.81 along c. Tunnelling isn't calculated again for the mean values without four-phonon scattering and with one isotope of each element, but is held at 0.58 W/(m K).", "By the fitted force constants, the lowest optical mode at Γ is 44 cm⁻¹, with 62% of its kinetic energy on O (23% on O2 and 23% on O4) and 28% on Sr; and the lowest mode of the waves that double the cell, at q = (0, 0, 1/2), is 25 cm⁻¹, with 42% of its kinetic energy on Sr, 30% on O (12% on O2) and 28% on Mo. Under 40 cm⁻¹ the fit can be off by tens of cm⁻¹, and can hide a weak instability. A mode can be low because its atoms are heavy, so these shares needn't show which atom is held most loosely.", "At 600 K its phonons are strongly damped. Heat then also shifts their frequencies, which is left out, and can change the value by a third or more.", "A separate calculation of its harmonic spectrum, by frozen waves, found no imaginary mode at its own wavevectors.", "The remaining notes are on the crystal's structure and ground state.", "The crystal lies 53 meV per atom above another structure of this formula, one from the Materials Project in space group I4_1/a."]}, "run_times": {"this_property": ["Drawing of randomly displaced supercells: 2 s on 4 vCPUs (Intel Xeon).", "r²SCAN single point, 74 runs: from 9 s (120 atoms, 2 k-points) to 47 s (120 atoms, 2×2×2 k-mesh) on 16 vCPUs (AMD EPYC), summing to 24 min.", "r²SCAN DFPT permittivity and Born charges with their ground state (24 atoms, 30 k-points, further k-points of its own for the field's response): 19 s on 16 vCPUs (AMD EPYC).", "phono3py and FourPhonon, phonon Boltzmann transport with three-phonon scattering and randomly sampled four-phonon processes, after a fit of force constants to given forces (24 atoms, 245 three-phonon q-points): 6.5 min on 16 vCPUs (Intel Xeon).", "Together these used 8.1 vCPU-hours."]}}